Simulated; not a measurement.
{"property": "capture of carriers at a defect's level", "host": "crystalline InGaZnO₄, with Ga and Zn ordered in rows", "formula": "InGaZnO4", "space_group": "P2/m", "defect": "Pt on a site of Ga", "symbol": "Pt_Ga", "level": "(+1/0)", "series": ["Capture at the levels of Pt_Ga in crystalline InGaZnO₄, with Ga and Zn ordered in rows", "Capture at the (+1/0) level of Pt_Ga in crystalline InGaZnO₄, with Ga and Zn ordered in rows, alone and with a neighbouring defect", "Capture at the (+1/0) level of defects on a site of Ga in crystalline InGaZnO₄, with Ga and Zn ordered in rows", "Capture at the (+1/0) level of Pt on a cation's site, in several hosts"], "method": "Every value is calculated by DFT, and not measured, in our plane-wave PAW DFT code. Each is under its method's name: the screened hybrid HSE06; DD-r²SCAN, which is r²SCAN with a share of 1/ε∞ = 0.247 of unscreened exact exchange; the middle-range hybrid HISS; or plain r²SCAN, whose gap is too narrow. The cell has 168 sites, on r²SCAN's lattice, with one mean-value k-point and smooth cutoffs centred on 510 eV (HSE06 and HISS) and 570 eV (DD-r²SCAN and r²SCAN). Each charge's start came from a search of many sites, shapes and spins in r²SCAN and HSE06. HSE06 relaxed those starts. To find two states that a downhill path joins, one charge's structure is then given the other charge and relaxed. Each method relaxed both states at those spins, and followed each along the line through the minima, with closed shells kept unpolarised. Lower electronic states were searched for at both minima's structures, and not at the other points. The points take a looser SCF tolerance than the default, which moved a test's energy by under 0.2 meV. Where the carrier leaves its orbital on the defect, the difference of the two curves is extended as a straight line. Levels have Kumagai and Oba's correction (Phys. Rev. B 89, 195205), and count from that method's own band edges. The ions beyond the cell are added, as a second vibration that a point charge displaces, to the relaxation energies, Huang–Rhys factors, light, barriers and cross-sections. Cross-sections follow Alkauskas, Yan and Van de Walle (Phys. Rev. B 90, 075202), on each method's anharmonic curves. All take HSE06's electron–phonon coupling with the bands within 26 meV of the edge, uncorrected for the cell's charge, and a point charge's Sommerfeld factor at HSE06's harmonic mean mass. That analysis is by our own code. There is no spin–orbit coupling, dispersion term, vibrational entropy or narrowing of the gap by vibrations.", "lab_check": {"result": "This kind missed most of the marks that were set before it was compared with measurements. Only its levels passed. The figures are HSE06's, mostly for Si, Ge and GaN, and no gate oxide or silicon nitride was checked.", "levels": "Passed in HSE06 and DD-r²SCAN, and missed in the other two. 55 of 57 were found, and missed by 0.13 eV on average (10% of the gap), and by up to 0.67. DD-r²SCAN's missed by 0.13, HISS's by 0.18 and r²SCAN's by 0.28. Differences within a host missed by 0.14 eV, which is 90% of their mean size, though those over 0.2 eV had the right sign in 93% of pairs. The only three in oxides (Ga₂O₃ and ZnO) were all about 0.4 eV too shallow (34 to 71% of their depth). HSE06's gaps of GaN and AlN are 8% too narrow, and the other hybrids' 5 to 16% too wide. Oxides' gaps may be further off.", "relaxation_energies": "Missed. 20 were too large by 0.17 eV on average (53% of the measured mean), as an offset and not a factor, and the other hybrids' were larger still. In GaN about 0.07 eV of that comes from how the measured ones are defined. Changes within a host were good to 28%, and those over 0.1 eV had the right sign in 96% of pairs. Ten phonon energies were 37% too low, largely as they leave out the ions beyond the cell.", "light": "Missed. All 16 energies were too low, by 0.45 eV on average (17%; DD-r²SCAN's missed by 12% and HISS's by 11%) and by up to 1.3 in ZnO, though changes over 0.2 eV within a host all had the right sign. Ten widths in GaN were within 11% on average, but their order was unreliable.", "cross_sections": "Missed badly. 30 of 44 got a value. The 16 that release under three times their relaxation energy were off by a median factor of 10, and by up to 10⁵. The other 14 were off by a median factor of about 6,000, and by up to 10¹⁰ or more, nearly all too low, as were all 7 at attractive centres.", "barriers": "Missed. The cross-sections' own had a value for only 11, which missed by 0.02 eV on average, or as much as their size. Of the 16 classical barriers on the curves, 8 were under 0.1 eV, and the rest were 0.12 to 2.3 eV. So a high barrier or a small cross-section here doesn't show that the real capture is slow."}, "known_error": "A random sample, of 69 levels of 25 defects, was repeated in HSE06 in a cell about twice as large, at one k-point. In gaps over 2 eV the levels moved by 0.3% of the gap on average, the relaxation energies by 1.5% of their mean and the barriers by 5% of theirs. In narrower gaps those were 1.3%, 7% and 27%, the last mostly in a few cases. Cross-sections typically moved under twofold, but at worst by over 10⁵ (in Ge). By the later, fuller set of those repeats, about one in nine distances between the minima, and one in seven Huang–Rhys factors, moved by 10% or more. Searching 26 crossings in all coordinates changed their barriers by about 20% of their mean, and lowered 5 by over 0.1 eV. In a small cell, VASP's HSE06 repeated 172 sums of the two relaxation energies to 0.3% of their mean in the wider gaps, and to 0.5% in the narrower. In one more it ended in another electronic state, and was 55% higher. A barrier that rests on an extended curve is rough. Searching 47 defects again, with three times the random moves, found a state that was over 0.1 eV lower at 5 of their 154 stable charges (3%), all in oxides.", "definitions": "Q is the mass-weighted distance along the straight line from the higher charge's minimum (x = 0) to the lower's (x = 1). A charge's relaxation energy is its energy at the other's structure above its own minimum. Its phonon energy is from the cell's curvature along Q about that minimum, and its Huang–Rhys factor counts the phonons in its relaxation. A barrier on the curves is the least classical energy at which the two states meet, with the carrier at its band's edge. Tunnelling or a crossing off the line can make a real activation energy far lower, and a repulsive centre's field adds to it. Marcus's is (released − λ)²/4λ, for the mean relaxation energy λ, where the two are within twofold. A capture is inverted if it releases more than the final charge's relaxation energy. Light's energies are vertical ones, between the level and that band's edge. They're given where they lie in the gap and both charges keep the carrier on the defect, and don't show that it glows. A width is at half height, for a Gaussian. It takes one vibration along the line for all those in the cell, and so is narrower than they would give wherever soft and stiff ones both take part. A cross-section is for direct capture by many phonons alone, into one final structure, and is the coefficient over √(3kT/m), with the density-of-states mass. It leaves out capture through excited or hydrogen-like states, other vibrations, Auger capture and light, so a real one can be far larger. The carrier is taken to be in its band, though many oxides trap holes by themselves. A host's atom between the sites, with an empty site beside it, has sometimes just swung aside by about 1 Å, with its bonds whole. A small v is a vacancy.", "notes_with_values_in_HSE06_unless_they_name_another_method": ["Some of these results are doubtful; see the notes after them."], "band_gap_eV": {"HSE06": 3.02, "DD-r²SCAN": 4.08, "HISS": 4.04, "r²SCAN": 1.79}, "level_above_valence_band_eV": {"HSE06": 1.33, "DD-r²SCAN": 1.73, "HISS": 1.71, "r²SCAN": 0.54}, "distance_between_the_minima_u½Å": {"HSE06": 2.21, "DD-r²SCAN": 2.28, "HISS": 2.3, "r²SCAN": 2.39}, "longest_move_of_an_atom_Å": {"HSE06": 0.22, "DD-r²SCAN": 0.23, "HISS": 0.24, "r²SCAN": 0.2}, "part_of_each_relaxation_energy_from_ions_beyond_the_cell_eV": 0.26, "states": [{"charge": 1, "net_spin_μB": 0, "structure_in_HSE06": "One Pt lies on a 5-fold site of Ga, with 5 O at 1.94 to 2.03 Å.", "relaxation_energy_eV": {"HSE06": 1.08, "DD-r²SCAN": 1.17, "HISS": 1.25, "r²SCAN": 0.85}, "phonon_energy_meV": {"HSE06": 42, "DD-r²SCAN": 43, "HISS": 44, "r²SCAN": 34}, "Huang_Rhys_factor": {"HSE06": 23.0, "DD-r²SCAN": 25.0, "HISS": 26.0, "r²SCAN": 21.0}}, {"charge": 0, "net_spin_μB": 1, "structure_in_HSE06": "One Pt lies on a 5-fold site of Ga, with 5 O at 2.02 to 2.18 Å.", "relaxation_energy_eV": {"HSE06": 1.11, "DD-r²SCAN": 1.19, "HISS": 1.25, "r²SCAN": 0.94}, "phonon_energy_meV": {"HSE06": 36, "DD-r²SCAN": 36, "HISS": 38, "r²SCAN": 30}, "Huang_Rhys_factor": {"HSE06": 27.0, "DD-r²SCAN": 29.0, "HISS": 30.0, "r²SCAN": 26.0}}], "electron_capture": {"reaction": "Pt_Ga(+1) + e⁻ → Pt_Ga(0)", "centre": "attractive", "energy_released_eV": {"HSE06": 1.69, "DD-r²SCAN": 2.35, "HISS": 2.33, "r²SCAN": 1.25}, "barrier_on_the_curves_eV": {"HSE06": 0.08, "r²SCAN": 0.03}, "Marcus's_barrier_eV": {"HSE06": 0.08, "DD-r²SCAN": 0.29, "HISS": 0.24, "r²SCAN": 0.04}, "emitted_light_eV": {"HSE06": 0.58, "DD-r²SCAN": 1.16, "HISS": 1.08, "r²SCAN": 0.31}, "its_width_at_0_K_eV": {"DD-r²SCAN": 0.56, "HISS": 0.57}, "absorbed_light_that_frees_the_carrier_eV": {"HSE06": 2.77, "DD-r²SCAN": 3.52, "HISS": 3.58}, "doubts_on_the_cross_section": "An attractive centre often captures much faster through its hydrogen-like states.", "direct_multiphonon_cross_section_at_300_K_cm²": {"HSE06": 5.9e-15, "DD-r²SCAN": 3.1e-17, "HISS": 1.1e-16, "r²SCAN": 2.9e-14}, "its_range_among_the_hybrids_in_decades": 2.3, "in_HSE06": {"coupling_eV_per_u½Å": 0.032, "coupling_taken_at": "Pt_Ga(0)", "Sommerfeld_factor_at_300_K": 6.9, "coefficient_at_300_K_cm³_per_s": 1.4e-07, "cross_section_cm²": {"150 K": 7.6e-15, "450 K": 5.8e-15}, "its_activation_energy_near_300_K_eV": 0.0}}, "hole_capture": {"reaction": "Pt_Ga(0) + h⁺ → Pt_Ga(+1)", "centre": "neutral", "energy_released_eV": {"HSE06": 1.33, "DD-r²SCAN": 1.73, "HISS": 1.71, "r²SCAN": 0.54}, "barrier_on_the_curves_eV": {"HSE06": 0.02, "DD-r²SCAN": 0.08, "HISS": 0.05, "r²SCAN": 0.04}, "Marcus's_barrier_eV": {"HSE06": 0.01, "DD-r²SCAN": 0.07, "HISS": 0.04, "r²SCAN": 0.04}, "emitted_light_eV": {"HSE06": 0.25, "DD-r²SCAN": 0.56, "HISS": 0.46}, "absorbed_light_that_frees_the_carrier_eV": {"HSE06": 2.44, "DD-r²SCAN": 2.92, "HISS": 2.96, "r²SCAN": 1.48}, "direct_multiphonon_cross_section_at_300_K_cm²": {"HSE06": 4.4e-16, "DD-r²SCAN": 9.5e-17, "HISS": 1.9e-16, "r²SCAN": 2e-16}, "its_range_among_the_hybrids_in_decades": 0.7, "in_HSE06": {"coupling_eV_per_u½Å": 0.0058, "coupling_taken_at": "Pt_Ga(+1)", "Sommerfeld_factor_at_300_K": 1.0, "coefficient_at_300_K_cm³_per_s": 3.6e-09, "cross_section_cm²": {"150 K": 5.9e-16, "450 K": 3.7e-16}, "its_activation_energy_near_300_K_eV": -0.01}}, "agreement_between_methods": {"the_level_lies": {"in the gap's lower half": "HSE06, DD-r²SCAN, HISS and r²SCAN"}, "the_lower_barrier_on_the_curves_is": {"the hole's": "HSE06, DD-r²SCAN and HISS", "neither, within 0.05 eV or both too high": "r²SCAN"}, "the_electron's_capture_is": {"inverted": "HSE06, DD-r²SCAN, HISS and r²SCAN"}, "the_hole's_capture_is": {"inverted": "HSE06, DD-r²SCAN and HISS", "not inverted": "r²SCAN"}, "range_of_λ_among_the_hybrids_as_percent_of_its_mean": 13}, "atoms_in_HSE06": {"orbital_that_takes_the_carrier": "By Löwdin's projections at x = 0.5 and one k-point, which can make like atoms differ, it has 49% on Pt1 (mostly d), 27% on O1 (mostly p), 6% on O3 (mostly p) and 6% on O2 (mostly p), and 1% on the half of the atoms that is furthest from the defect.", "bonds_and_near_distances_that_change_most_Å_from_+1_to_0": ["O1–Pt1 1.936 → 2.183", "Ga1–O1 2.214 → 2.019", "O1–Zn2 2.077 → 1.968", "Zn1–O2 2.399 → 2.303", "Zn3–O1 2.054 → 1.967", "Zn2–O6 2.262 → 2.345"], "columns": "atom | place at x = 0, in Å from the defect's middle | move to x = 1, in Å | moments at x = 0 and 1, in μB | Bader charges likewise", "nearest_atoms": ["Pt1 | 0.00 0.00 0.00 | -0.05 -0.01 -0.01 | 0.00 0.60 | 1.56 1.26", "O1 | 1.64 1.01 -0.21 | 0.18 0.07 -0.10 | 0.00 0.22 | -1.01 -1.18", "O2 | 0.36 -1.94 -0.13 | -0.01 -0.05 -0.05 | 0.00 0.04 | -1.17 -1.21", "O3 | -1.48 1.31 -0.13 | -0.08 0.01 -0.04 | 0.00 0.04 | -1.17 -1.21", "O4 | 0.06 0.05 1.98 | -0.01 0.01 0.02 | 0.00 0.01 | -1.17 -1.20", "O5 | 0.11 0.07 -2.02 | -0.01 0.01 -0.01 | 0.00 0.00 | -1.18 -1.20", "Ga1 | 1.75 1.04 -2.42 | 0.02 0.01 0.09 | 0.00 0.00 | 1.98 1.99", "Zn1 | 0.18 -1.91 -2.52 | 0.00 0.01 0.05 | 0.00 0.00 | 1.35 1.36", "Zn2 | 3.47 0.08 0.14 | 0.00 0.02 0.00 | 0.00 0.01 | 1.37 1.36", "Zn3 | 1.78 3.02 0.15 | 0.03 -0.03 -0.01 | 0.00 0.01 | 1.37 1.36", "O6 | 3.35 0.08 -2.12 | 0.05 -0.03 -0.09 | 0.00 0.00 | -1.33 -1.34"]}, "curves_in_HSE06": {"columns": "x | Q in u½Å | the cell's energy in eV above its own minimum, of Pt_Ga(+1) | of Pt_Ga(0). Brackets mark a point that the curve leaves out, as one charge's electrons are changing their state there or before it, and a dash one that wasn't obtained.", "points": ["-1.31 | -2.89 | 2.645 | –", "-1.01 | -2.24 | 1.439 | (3.662)", "-0.71 | -1.56 | 0.636 | (2.719)", "-0.38 | -0.85 | 0.171 | 1.720", "0.00 | 0.00 | 0.000 | 0.845", "0.25 | 0.55 | 0.061 | 0.459", "0.50 | 1.11 | 0.230 | 0.198", "0.75 | 1.66 | 0.489 | 0.048", "1.00 | 2.21 | 0.824 | 0.000", "1.42 | 3.15 | 1.530 | 0.131", "1.91 | 4.23 | (2.431) | 0.592", "2.41 | 5.33 | (3.368) | 1.399", "2.93 | 6.48 | – | 2.600"]}, "host_crystal": {"primitive_cell_Å": ["6.6346 0.0248 0.0275", "-1.6479 2.8543 0.0000", "1.6985 0.9806 8.6074"], "supercell_matrix": [[-2, -3, 1], [0, 3, -1], [-1, -3, -1]], "nearest_image_Å": 13.2, "means_over_directions_in_r²SCAN": {"optical_permittivity": 4.05, "static_permittivity": 11.9, "mean_longitudinal_optical_phonon_meV": 70}, "masses_of_one_band_and_valley_in_HSE06": {"electron": {"density_of_states": 0.25, "harmonic_mean": 0.25}, "hole": {"density_of_states": 2.1, "harmonic_mean": 1.7}}}, "notes_on_the_results": {"notes_with_values_in_HSE06_unless_they_name_another_method": ["At the other charge's structure Pt_Ga(+1) has a lower electronic state than the one whose values are given: by 0.13 eV in DD-r²SCAN (net spin 2 μB), 0.06 eV in HISS (net spin 2 μB) and 0.09 eV in r²SCAN (net spin 2 μB)."]}, "run_times": ["HSE06 relaxation and search for lower electronic states in our DFT code, 3 runs (168 atoms): 30 to 48 s each on one H200.", "HSE06 in our DFT code: both charges' relaxations, the points of both curves, and the searches for lower electronic states (168 atoms): 301 s on one H200.", "HSE06 relaxation of the perfect supercell, and band edges in the primitive cell, in our DFT code (168 atoms): 20 s on one H200.", "HSE06 electron–phonon couplings with the band edges in our DFT code (168 atoms): 131 s on one H200.", "DD-r²SCAN in our DFT code: both charges' relaxations, the points of both curves, and the searches for lower electronic states (168 atoms): 556 s on one H200.", "DD-r²SCAN relaxation of the perfect supercell, and band edges in the primitive cell, in our DFT code (168 atoms): 20 s on one H200.", "HISS in our DFT code: both charges' relaxations, the points of both curves, and the searches for lower electronic states (168 atoms): 427 s on one H200.", "HISS relaxation of the perfect supercell, and band edges in the primitive cell, in our DFT code (168 atoms): 41 s on one H200.", "r²SCAN in our DFT code: both charges' relaxations, the points of both curves, and the searches for lower electronic states (168 atoms): 1,698 s on 32 vCPUs (Intel Xeon).", "r²SCAN relaxation of the perfect supercell, and band edges in the primitive cell, in our DFT code (168 atoms): 36 s on 32 vCPUs (AMD EPYC)."]}